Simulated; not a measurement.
{"formula": "C26H32N4O8Zn", "space_group": "P-1", "property": "Seebeck coefficient against doping and temperature", "of": {"carriers": "electrons"}, "method": {"name": "Boltzmann equation at a constant relaxation time, on r²SCAN's bands with spin–orbit coupling and without rVV10", "program": "The DFT code and BoltzTraP2 26.3.1", "known_error": "In our only tests with gaps over 1 eV in r²SCAN, on three oxides and TiCoSb, whose gaps reach 2.2 eV, it fell short of all 14 measured coefficients, typically by a third. Our checks add no k-points between the lines that a note describes, so a value can occasionally be off by several times what they show, above all where many bands cross near an edge, as in a supercell."}, "notes": ["Each mass is that of one parabolic band with as many electrons and the same conductivity or Seebeck coefficient.", "While one sign of carrier conducts, the coefficient depends on how the relaxation time changes with energy, and not on its length. The second set of values has scattering in proportion to the density of states, which in doped crystals missed measurements by more, nearly always falling short, and sometimes had the wrong sign.", "The highest power factor is sought among the dopings of 10¹⁷ to 10²¹ per cm³ that give the coefficient the carriers' own sign, and leave the Fermi level within 0.5 eV of the gap.", "Doping only moves the Fermi level in the static crystal's bands, which is crude at 10²¹ per cm³. Phonon drag and polarons are left out, and whether the crystal can be so doped or so heated isn't calculated.", "The remaining notes are on the crystal's structure and ground state.", "The gap in r²SCAN+rVV10 is typically 20 to 30% too narrow, by our tests."], "caution": "Some of these results are doubtful; see the notes after them.", "values": {"net_doping_per_cm3": [1e+18, 1e+19, 1e+20, 1e+21], "seebeck_coefficient_microvolt_per_K": {"300 K": [-680, -482, -284, -91], "600 K": [-727, -528, -329, -126], "900 K": [-745, -547, -348, -142]}, "seebeck_coefficient_with_scattering_by_density_of_states_microvolt_per_K": {"300 K": [-688, -489, -294, -129], "600 K": [-747, -549, -350, -143], "900 K": [-759, -560, -361, -151]}, "seebeck_coefficient_by_axis_microvolt_per_K": {"best conducting": {"300 K": [-686, -488, -290, -104], "600 K": [-737, -539, -340, -136], "900 K": [-754, -555, -356, -149]}, "second": {"300 K": [-664, -465, -263, -21], "600 K": [-676, -477, -275, -47], "900 K": [-690, -491, -291, -77]}, "third": {"300 K": [-592, -394, -195, null], "600 K": [null, null, null, null], "900 K": [null, null, null, null]}}, "conductivity_over_relaxation_time_1e18_per_ohm_m_s": {"300 K": [0.0064, 0.064, 0.64, 5.5], "600 K": [0.0055, 0.055, 0.55, 5.0], "900 K": [0.0047, 0.047, 0.47, 4.2]}, "conductivity_over_relaxation_time_by_axis_1e18_per_ohm_m_s": {"best conducting": {"300 K": [0.015, 0.15, 1.5, 14], "600 K": [0.014, 0.14, 1.4, 13], "900 K": [0.012, 0.12, 1.2, 12]}, "second": {"300 K": [0.0043, 0.043, 0.42, 2.6], "600 K": [0.0028, 0.028, 0.27, 1.6], "900 K": [0.0018, 0.018, 0.18, 1.2]}, "third": {"300 K": [0.00015, 0.0014, 0.012, null], "600 K": [null, null, null, null], "900 K": [null, null, null, null]}}, "fermi_level_above_the_conduction_band_bottom_eV": {"300 K": [-0.15, -0.09, -0.03, 0.06], "600 K": [-0.34, -0.22, -0.1, 0.05], "900 K": [-0.55, -0.37, -0.19, 0.02]}, "conductivity_mass_in_electron_masses": {"300 K": [4.4, 4.4, 4.4, 5.1], "600 K": [5.1, 5.1, 5.2, 5.7], "900 K": [5.9, 5.9, 6.0, 6.6]}, "seebeck_mass_in_electron_masses": {"300 K": [4.3, 4.2, 4.1, 3.2], "600 K": [3.0, 3.0, 3.0, 2.4], "900 K": [2.3, 2.3, 2.3, 1.9]}, "highest_power_factor_over_relaxation_time_1e10_W_per_m_K2_s": {"300 K": 6.7, "600 K": 9.3, "900 K": 9.6}, "doping_at_that_power_factor_per_cm3": {"300 K": 3e+20, "600 K": 5e+20, "900 K": 6e+20}, "seebeck_coefficient_at_that_power_factor_microvolt_per_K": {"300 K": -178, "600 K": -188, "900 K": -195}, "gap_of_these_bands_eV": 2.19}, "structure": {"cell": {"a": 8.346, "b": 8.918, "c": 9.899, "alpha": 67.62, "beta": 64.34, "gamma": 77.55}, "sites": [["N", "2i", 0.1267, 0.1559, 0.0273], ["N", "2i", 0.2562, 0.9481, 0.8419], ["H", "2i", 0.0164, 0.3804, 0.9312], ["H", "2i", 0.1029, 0.3761, 0.0679], ["H", "2i", 0.093, 0.4817, 0.3025], ["H", "2i", 0.1484, 0.8007, 0.7117], ["H", "2i", 0.1405, 0.085, 0.1318], ["H", "2i", 0.1417, 0.0734, 0.3505], ["H", "2i", 0.2114, 0.6004, 0.8026], ["H", "2i", 0.2646, 0.0114, 0.7287], ["H", "2i", 0.285, 0.2619, 0.7899], ["H", "2i", 0.2832, 0.7065, 0.9773], ["H", "2i", 0.349, 0.7527, 0.4164], ["H", "2i", 0.3938, 0.2283, 0.9187], ["H", "2i", 0.4266, 0.7536, 0.7744], ["H", "2i", 0.391, 0.9265, 0.9834], ["H", "2i", 0.4668, 0.2355, 0.5158], ["H", "2i", 0.5134, 0.0231, 0.7796], ["Zn", "1a", 0, 0, 0], ["C", "2i", 0.0275, 0.3088, 0.0445], ["C", "2i", 0.1271, 0.7899, 0.2813], ["C", "2i", 0.1578, 0.7168, 0.8229], ["C", "2i", 0.1863, 0.4847, 0.3505], ["C", "2i", 0.2164, 0.6319, 0.3517], ["C", "2i", 0.2448, 0.1802, 0.4238], ["C", "2i", 0.2739, 0.3427, 0.4156], ["C", "2i", 0.2916, 0.7749, 0.8565], ["C", "2i", 0.3025, 0.1765, 0.8971], ["C", "2i", 0.3348, 0.6357, 0.4149], ["C", "2i", 0.3795, 0.0125, 0.8738], ["C", "2i", 0.3973, 0.3491, 0.4731], ["C", "2i", 0.4325, 0.496, 0.4718], ["O", "2i", 0.0449, 0.7894, 0.2008], ["O", "2i", 0.1469, 0.9134, 0.3042], ["O", "2i", 0.1521, 0.186, 0.3418], ["O", "2i", 0.3039, 0.0532, 0.4968]], "relaxed_in": "r²SCAN+rVV10", "starting_structure": "a measured one from the Crystallography Open Database"}, "ground_state": {"method": "r²SCAN+rVV10", "program": "dft", "energy_above_hull_meV_per_atom": 139, "magnetic_order": "none"}, "notes_on_the_results": {"notes": ["The bands have a gap of 2.19 eV, against a gap of 2.19 eV without spin–orbit coupling.", "Within 0.3 eV of their bottom, the conduction bands have minima at the zone-boundary point k = (0.5, 0.5, 0.5) (one valley) and at the zone-boundary point k = (0.5, 0, 0.5) (one valley, 0.21 eV higher). Here k is in the reciprocal axes of the conventional cell. Valleys with a barrier of under 15 meV between them count as one. Where two bands cross, the interpolation can make the crossing look like a valley.", "The sums count the calculated bands' states within 1.2 eV of the band edges, with BoltzTraP2's limit on the Fermi function's argument (fd._FD_XMAX) set to 60. For the second set, our script finds the mean squared velocity at each energy in bins of 0.005 meV, on up to eight randomly shifted k-meshes.", "BoltzTraP2 interpolated the bands from 376 k-points that symmetry leaves distinct, and misses further points near the edges by about 1 meV. The crystal's lattice planes lie up to 8.4 Å apart, so each k-point near a band edge was put on a line of 12 across the zone, at right angles to those planes. As a check, the sums were repeated with lines of half as many, and with a Fourier series that is smoother from one line to the next, each time with other random shifts. That changes the given tables of Seebeck coefficients and conductivities by 4% or less, with a coefficient's size taken as at least 86 μV/K and at most 500. Any that it changes by over 5%, or doesn't give, is null, as is an axis's coefficient wherever its conductivity is. So is any mass or power factor that rests on one, or itself changes by over 10%, or whose best doping isn't settled.", "The values without an axis are for grains of all orientations side by side. In so low a symmetry the axes are the conductivity's principal ones, which are found anew at each doping and temperature. It can conduct under 5% as well along the third as it does at best, so the coefficient there is of little use.", "The remaining notes are on the crystal's structure and ground state.", "Its volume ends 6% smaller than in the measured structure from which it began. The calculation leaves out thermal and zero-point expansion."]}, "run_times": {"this_property": ["r²SCAN single point, 2 runs (71 atoms): 11 s (18 k-points) and 26 s (72 k-points) on 16 vCPUs (AMD EPYC).", "r²SCAN single point with band energies, 3 runs (71 atoms, 18 k-points): from 17 s (bands at 15 k-points) to 44 s (bands at 98 k-points) on 16 vCPUs (AMD EPYC), summing to 79 s.", "r²SCAN+SOC single point with band energies, 2 runs (71 atoms, 18 k-points): 42 s (bands at 38 k-points) and 3.0 min (bands at 123 k-points) on 16 vCPUs (Intel Xeon).", "r²SCAN+SOC single point with band energies, 2 runs (71 atoms, 18 k-points): 2.9 min (bands at 131 k-points) and 3.4 min (bands at 130 k-points) on 16 vCPUs (Intel Xeon).", "BoltzTraP2, band interpolation and Boltzmann transport, 3 runs (71 atoms, 7 bands): from 4 s (190 irreducible k-points) to 7 s (376 irreducible k-points) on 4 vCPUs (AMD EPYC), summing to 16 s.", "BoltzTraP2, band interpolation and search for valleys (71 atoms, 7 bands, 121 irreducible k-points): 2 s on 4 vCPUs (Intel Xeon).", "Together these used 3.2 vCPU-hours."]}}